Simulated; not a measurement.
{"formula": "TbNiGa", "space_group": "Pnma", "property": "Bader charges", "method": {"name": "r²SCAN, with Bader's analysis of the density", "program": "our DFT code", "known_error": "In our tests on ten compounds of lanthanides with 4f in the core, our DFT code's charge on the lanthanide was 0.03 to 0.08 e higher than VASP's, and no other element's differed by more."}, "notes": ["A Bader charge is not an oxidation state: in a salt it's usually smaller, and in an alloy it also counts how the atoms share the space.", "Our own script averages the atoms' charges, and gives any maximum of the density on a bond between two like atoms of a non-metal or metalloid to those atoms.", "Electrons between the atoms, as in an electride, count as an atom's unless the density has a maximum there.", "The remaining notes are on the crystal's structure and ground state.", "Tb is calculated as trivalent, with its 4f electrons held in the core, so their moment and levels are left out. Its PAW file is pslibrary's, regenerated with an added f projector that was set by agreement with VASP."], "caution": "The crystal's structure or ground state is in some doubt; see the notes after the results.", "values": {"mean_charges_e": {"Tb": 1.46, "Ni": -0.94, "Ga": -0.52}, "mean_basin_volumes_Å3": {"Tb": 17.0, "Ni": 17.8, "Ga": 18.5}}, "structure": {"cell": {"a": 6.873, "b": 4.297, "c": 7.222}, "sites": [["Tb", "4c", 0.0205, 0.25, 0.1959], ["Ni", "4c", 0.2952, 0.25, 0.9081], ["Ga", "4c", 0.1765, 0.25, 0.5805]], "relaxed_in": "r²SCAN", "starting_structure": "a calculated one from the Materials Project"}, "ground_state": {"method": "r²SCAN", "program": "our DFT code", "energy_above_hull_meV_per_atom": 0, "magnetic_order_without_4f_moments": "none"}, "notes_on_the_results": {"notes": ["The remaining notes are on the crystal's structure and ground state.", "Learned potentials relaxed some other structures of this formula and put them higher, and DFT didn't calculate them, so one may still be lower."]}, "run_times": {"this_property": ["Our DFT code, r²SCAN single point with Bader charges (12 atoms, 400 k-points): 46 s on 4 vCPUs (AMD EPYC)."]}}